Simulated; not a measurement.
{"formula": "AgAlCr4S8", "space_group": "F-43m", "property": "altermagnetism and spin splitting", "method": {"name": "r²SCAN", "program": "dft", "known_error": "Its classing of a given order agreed with a second analysis for all 137 antiferromagnets in our tests, so it is as sure as the calculated order and structure."}, "notes": ["In the calculated order, spins are parallel out to 3.48 Å, and opposed in 2/3 of the Cr–Cr pairs at 3.65 Å. The real crystal's pattern can be another.", "The remaining notes are on the crystal's structure and ground state.", "r²SCAN can choose the wrong magnetic order, or give one to a crystal that really has none."], "caution": "The crystal's structure or ground state is in some doubt; see the notes after the results.", "values": {"is_altermagnet": false, "largest_spin_moment_within_a_sphere_μB": 2.75, "best_other_order_less_best_altermagnet_meV_per_magnetic_atom": -48}, "structure": {"cell": {"a": 10.09}, "sites": [["Ag", "4a", 0, 0, 0], ["Al", "4c", 0.25, 0.25, 0.25], ["Cr", "16e", 0.628, 0.628, 0.628], ["S", "16e", 0.3816, 0.3816, 0.3816], ["S", "16e", 0.8607, 0.8607, 0.8607]], "relaxed_in": "r²SCAN", "starting_structure": "a calculated one from the Materials Project"}, "ground_state": {"method": "r²SCAN", "program": "dft", "energy_above_hull_meV_per_atom": 0, "magnetic_order": "antiferromagnetic"}, "notes_on_the_results": {"notes": ["It isn't an altermagnet, since a translation takes one spin's atoms to the other's, which makes the two spins' bands the same at every k-point. Of the orders that were searched, the best altermagnet lies 48 meV per Cr higher. That compares the best order of each sort on the structure and k-points of the search's rougher runs, and so leaves out what each gains by relaxing.", "The remaining notes are on the crystal's structure and ground state.", "In its magnetic order, a distortion strains the crystal by up to 0.2%, which is averaged out in the structure that is given.", "Without a U, the gap in r²SCAN of a compound with moments on an open d shell can be several times too narrow."]}}